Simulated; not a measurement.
{"formula": "LaRu4Sb12", "space_group": "Im-3", "property": "relaxed structure and ground state", "method": {"name": "r²SCAN+D4", "program": "dft", "in_general": "The crystal is relaxed with density functional theory in a plane-wave PAW code, using r²SCAN+D4, with spin. That is r²SCAN, a meta-GGA functional, with the D4 correction for dispersion forces. DFT starts from a learned potential's guess (PET-MAD or PET-OMat) where that lies near the starting structure, and from the starting structure too where the guess goes far. A few collinear magnetic orders are tried wherever a moment survives, and the relaxation keeps the starting symmetry unless such an order lowers it. All this is at 0 K, for perfectly ordered crystals, without zero-point energy, spin–orbit coupling or a Hubbard U. D4 adds an attraction between pairs of atoms, whose strength goes by their elements, their numbers of neighbours and their estimated charges, and a term for triples. For many elements the pairs' strength can change abruptly with the number of neighbours, which put steps of up to 40 meV per atom in the energies of their measured crystals as we scaled the cells. Such steps turned up with Be, Na, Mg, K, Ca, Cr, Mn, Fe, Co, Ni, Rb, Sr, Tc, Ru, Pd, In, Sn, Cs, Ba, Eu, Re, Os, Tl and Pb, though seldom with some of them. Smaller ones, of up to about 7 meV per atom, also turned up with some of the other elements, most often Mo and W."}, "notes": ["The dispersion term of r²SCAN+D4 can change abruptly with an atom's number of neighbours. As we scaled measured crystals' cells, this put steps of up to 19 meV per atom in the energies of some with Ru. We didn't check this crystal or its elements' references for such a step. One could make its cell and energy wrong."], "structure": {"cell": {"a": 9.304}, "sites": [["La", "2a", 0, 0, 0], ["Ru", "8c", 0.25, 0.25, 0.25], ["Sb", "24g", 0, 0.1581, 0.3415]], "relaxed_in": "r²SCAN+D4", "starting_structure": "a calculated one from the Materials Project", "before_relaxation": {"space_group": "Im-3", "cell": {"a": 9.337}, "sites": [["La", "2a", 0, 0, 0], ["Ru", "8c", 0.25, 0.25, 0.25], ["Sb", "24g", 0, 0.1586, 0.3412]]}}, "values": {"volume_Å3_per_atom": 23.69, "density_g_per_cm3": 8.26, "formation_energy_eV_per_atom": -0.429, "band_gap_eV": 0.0, "magnetic_order": "none"}, "notes_on_the_results": {"notes": ["Relaxed LaRu₄Sb₁₂: space group Im-3, 17 atoms in the primitive cell, 23.69 Å³ per atom, 8.26 g/cm³", "Neighbours: La has 12 Sb at 3.50 Å [distorted icosahedron]. Ru has 6 Sb at 2.62 Å [octahedron, angles 84 to 96°]. Sb has 2 Ru at 2.62 Å (125° apart), 2 Sb at 2.94 and 2.95 Å and 1 La at 3.50 Å.", "Formation energy: −0.429 eV per atom, from double hcp La (space group P6_3/mmc), hcp Ru (space group P6_3/mmc) and rhombohedral Sb (space group R-3m).", "Magnetism: no moments survive from a start with parallel spins.", "Band gap (r²SCAN+D4): none, so it is a metal. Its Fermi level lies about 0.8 eV below a gap of about 0.4 eV, with 1 hole between them for every 17 atoms. The density of states at the Fermi level, averaged over about 0.1 eV, is 0.48 per eV per atom."]}, "run_times": {"this_calculation": ["r²SCAN+D4 single point, 4 runs (17 atoms): from 13 s (5×5×5 k-mesh, light settings) to 24 s (5×5×5 k-mesh, spin-polarised, light settings) on 4 vCPUs (Intel Xeon), summing to 74 s.", "r²SCAN+D4 relaxation (17 atoms, 5×5×5 k-mesh, 5 steps): 19 s on 16 vCPUs (AMD EPYC).", "r²SCAN+D4 single point with band energies (17 atoms, 5×5×5 k-mesh, bands at 35 k-points): 12 s on 16 vCPUs (AMD EPYC).", "Together these used 13 vCPU-minutes."]}}